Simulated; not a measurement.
{"formula": "YRuO4", "space_group": "P2_1/c", "property": "altermagnetism and spin splitting", "method": {"name": "r²SCAN", "program": "dft", "known_error": "Its classing of a given order agreed with a second analysis for all 137 antiferromagnets in our tests, so it is as sure as the calculated order and structure."}, "notes": ["The remaining notes are on the crystal's structure and ground state.", "r²SCAN can choose the wrong magnetic order, or give one to a crystal that really has none."], "caution": "The crystal's structure or ground state is in some doubt; see the notes after the results.", "values": {"is_altermagnet": false, "largest_spin_moment_within_a_sphere_μB": 1.37, "best_other_order_less_best_altermagnet_meV_per_magnetic_atom": -1.3}, "structure": {"cell": {"a": 7.444, "b": 5.297, "c": 7.377, "beta": 99.27}, "sites": [["Y", "4e", 0.1546, 0.218, 0.3945], ["Ru", "4e", 0.3365, 0.7287, 0.1975], ["O", "4e", 0.1113, 0.5183, 0.1746], ["O", "4e", 0.1833, 0.0046, 0.1221], ["O", "4e", 0.3309, 0.6351, 0.9436], ["O", "4e", 0.4374, 0.0994, 0.8019]], "relaxed_in": "r²SCAN", "starting_structure": "a calculated one from the Alexandria database"}, "ground_state": {"method": "r²SCAN", "program": "dft", "energy_above_hull_meV_per_atom": 0, "magnetic_order": "antiferromagnetic"}, "notes_on_the_results": {"notes": ["In the calculated order, spins are opposed in all of the Ru–Ru pairs at 3.60 Å and in all at 3.70 Å. The real crystal's pattern can be another.", "It isn't an altermagnet, since a translation takes one spin's atoms to the other's, which makes the two spins' bands the same at every k-point. Of the orders that were searched, the best altermagnet lies 1.3 meV per Ru higher. That compares the best order of each sort on the structure and k-points of the search's rougher runs, and so leaves out what each gains by relaxing.", "The remaining notes are on the crystal's structure and ground state.", "Without a U, the gap in r²SCAN of a compound with moments on an open d shell can be several times too narrow.", "The ground state leaves out spin–orbit coupling, which is strong on Ru, and can change or remove the moments, and with them the order and any gap."]}}